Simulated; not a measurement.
{"material": "amorphous Sb₃₄Ge₁₂Se₅₄", "family": "infrared chalcogenide glasses", "design": {"base": "Se", "second": "Sb", "second_percent": 34, "third": "Ge", "third_percent": 12, "fourth": null, "fourth_percent": 0}, "nominal_atomic_percent": {"Ge": 12.0, "Sb": 34.0, "Se": 54.0}, "method": "One cell of this glass, which learned potentials quenched from the melt and DFT then relaxed. One cell's values scatter about the glass's. The melts were cooled under a load, which was chosen to bring six trial glasses near their measured densities. So fast a quench leaves more disorder than a real glass has, and the composition may really crystallise or unmix. VASP then calculated the cells in r²SCAN+rVV10 at one k-point, without spin. A learned potential proposes how the ions follow a strain or a field, and directions in which it slides are pinned. That can leave one cell's modulus a fifth too high. The moduli are Voigt's averages, an upper bound. Neighbours are counted within 0.4 Å of the sum of their covalent radii but not across four-membered rings, and their means are over the atoms. The mean bond length averages each kind of bond's median. The formation energy is from the elements' crystals and molecules, with no correction. The electrons' responses are plain r²SCAN's. The spectrum is of independent electrons on a finer mesh, with the empty bands raised by HSE06's shift. Tauc's line is fitted where α is 100,000 to 400,000 per cm. The index is at 1550 nm, from that spectrum alone. The index leaves out the defects' absorption, below the Tauc gap or under 0.25 eV in r²SCAN. A nearly gapless cell's index can be a fifth from the others'.", "check_against_measurements": {"summary": "Against measurements on chalcogenide films and glasses, this method's mean error, and its root-mean-square error in a change, were: density 3% low and 4% (32 cases, and 1 with no value); Young's modulus 14% low and 20% (32 cases); index 7% high and 11% (18 cases); dielectric constant κ 4% high and 24% (8 cases, and 2 with no value); Tauc gap 22% low and 29% (27 cases). Over amorphous materials of all sorts, they were 1% high and 2% for 50 bond lengths, and 1% high and 13% for 53 coordination numbers. Between like materials the Tauc gap did no better than predicting no change. There were too few cases to judge dielectric constant κ. No formation energy or thermal conductivity was compared.", "properties": {"density": {"bar": "met", "least_change_taken_as_resolved": "10%"}, "Young's modulus": {"bar": "missed, with an error in a change of 20%, against a bar of 13% and 44% for predicting no change", "least_change_taken_as_resolved": "22%"}, "refractive index": {"bar": "missed, with an error in a change of 11%, against a bar of 3.5% and 22% for predicting no change", "least_change_taken_as_resolved": "13%"}, "mean bond length": {"bar": "missed, with an error in a change of 2.7% among films, against a bar of 2% and 22% for predicting no change", "least_change_taken_as_resolved": "4%"}, "mean coordination number": {"bar": "missed, with an error in a change of 13% (15% among films), against a bar of 10% and 69% for predicting no change", "least_change_taken_as_resolved": "17%"}}, "failed": {"Tauc gap, between like materials": "an error in a change of 29%, against a bar of 9% and 24% for predicting no change"}}, "atoms_in_the_cell": {"Ge": 12, "Sb": 34, "Se": 54}, "density_g_per_cm3": 5.127, "youngs_modulus_gpa": 22.281, "mean_coordination": 2.7, "mean_bond_length_angstrom": 2.613, "formation_energy_ev_per_atom": -0.141, "bulk_modulus_gpa": 17.028, "shear_modulus_gpa": 8.691, "failures": [], "structure_from_the_learned_potential": {"cubic_cell_side_angstrom": 14.334, "positions_angstrom": {"Ge": [[8.064, 0.384, 8.854], [9.506, 2.977, 13.826], [6.721, 6.335, 6.417], [6.754, 7.92, 4.396], [1.323, 11.245, 6.253], [5.07, 5.814, 8.331], [2.667, 6.313, 8.066], [6.125, 12.449, 10.406], [5.066, 4.765, 3.547], [4.595, 10.842, 3.317], [12.332, 5.443, 10.129], [4.903, 11.534, 13.679]], "Sb": [[12.641, 8.692, 10.793], [5.041, 1.471, 2.449], [11.934, 11.561, 5.456], [2.848, 2.877, 9.81], [7.975, 9.597, 12.89], [10.856, 0.601, 10.714], [12.472, 3.613, 8.122], [7.129, 5.471, 11.337], [10.773, 0.456, 2.241], [9.404, 10.25, 2.542], [12.372, 12.45, 14.182], [0.48, 1.157, 12.614], [10.23, 11.259, 8.88], [7.821, 13.893, 13.841], [9.595, 6.36, 0.363], [12.81, 1.523, 5.249], [13.098, 3.619, 1.614], [2.398, 4.21, 0.076], [13.125, 11.1, 9.195], [3.633, 7.697, 13.346], [4.821, 13.761, 7.534], [0.146, 3.731, 6.0], [9.539, 6.082, 9.783], [13.984, 6.921, 3.629], [0.522, 14.029, 8.606], [10.044, 2.691, 6.889], [9.979, 5.187, 5.303], [14.179, 7.057, 13.63], [7.669, 13.52, 4.595], [2.195, 13.605, 3.156], [4.187, 2.585, 4.985], [11.047, 3.073, 3.563], [3.819, 8.348, 6.058], [1.216, 10.938, 12.724]], "Se": [[5.706, 7.262, 10.12], [8.731, 7.127, 7.416], [5.263, 3.525, 8.915], [10.145, 9.746, 0.02], [2.063, 1.849, 3.585], [5.133, 0.25, 10.081], [10.555, 13.901, 8.253], [1.365, 5.01, 9.526], [8.251, 12.581, 11.53], [10.228, 13.776, 4.792], [6.409, 10.234, 4.877], [3.892, 5.242, 12.556], [12.036, 12.6, 11.574], [13.072, 7.286, 8.72], [13.432, 0.776, 2.725], [4.781, 10.747, 11.435], [0.49, 13.122, 5.096], [2.383, 9.932, 4.509], [7.056, 0.922, 6.558], [2.053, 1.65, 7.591], [6.413, 11.718, 8.171], [5.232, 13.876, 13.749], [12.67, 5.852, 5.677], [2.281, 6.248, 5.698], [2.423, 11.992, 8.223], [2.919, 10.794, 0.378], [1.654, 13.883, 10.904], [4.93, 7.179, 3.021], [6.632, 10.545, 0.623], [11.337, 1.508, 13.937], [13.681, 10.182, 0.028], [10.39, 4.846, 12.64], [0.423, 13.522, 0.007], [0.727, 4.591, 3.16], [7.598, 1.957, 12.816], [7.196, 7.007, 13.551], [5.399, 3.844, 1.384], [2.676, 8.662, 8.413], [13.785, 9.819, 6.761], [8.908, 4.119, 1.524], [0.18, 4.569, 12.97], [4.445, 13.111, 4.413], [2.834, 1.794, 13.461], [8.936, 2.784, 9.289], [11.938, 10.231, 3.185], [8.883, 7.754, 3.169], [12.407, 6.336, 1.592], [9.967, 10.27, 6.499], [13.081, 1.817, 9.932], [7.096, 4.394, 5.036], [7.645, 0.936, 2.655], [1.626, 8.355, 11.753], [9.957, 8.568, 10.627], [1.903, 7.25, 0.951]]}}, "structure_relaxed_by_dft": {"cubic_cell_side_angstrom": 14.429, "positions_angstrom": {"Ge": [[8.053, 0.334, 8.877], [9.39, 3.069, 13.941], [6.516, 6.508, 6.642], [7.039, 7.884, 4.335], [1.183, 11.419, 6.123], [5.151, 5.702, 8.653], [2.814, 6.341, 8.287], [6.043, 12.533, 10.488], [5.271, 4.83, 3.679], [4.578, 10.956, 3.373], [12.285, 5.731, 10.291], [4.905, 11.406, 13.832]], "Sb": [[12.734, 8.962, 10.868], [5.143, 1.499, 2.683], [11.729, 11.897, 5.278], [2.679, 2.982, 10.282], [7.886, 9.624, 12.825], [10.719, 0.801, 10.627], [12.438, 3.842, 8.374], [7.333, 5.436, 11.408], [11.708, 0.327, 1.422], [9.485, 10.362, 2.183], [12.403, 12.312, 14.204], [0.424, 0.781, 13.016], [10.314, 11.542, 8.861], [7.83, 13.846, 14.064], [9.941, 6.599, 0.053], [12.685, 1.645, 5.419], [13.091, 3.894, 1.535], [2.361, 3.969, 0.157], [13.204, 11.297, 9.176], [3.705, 7.385, 13.231], [4.701, 14.011, 7.648], [0.017, 3.781, 6.233], [9.555, 6.415, 9.705], [14.319, 6.939, 3.621], [0.503, 14.219, 8.759], [10.319, 2.877, 6.64], [10.444, 5.326, 5.018], [14.317, 7.123, 13.697], [7.712, 13.529, 4.842], [2.342, 13.995, 3.259], [4.434, 2.787, 5.223], [11.042, 2.97, 3.461], [3.924, 8.378, 6.069], [1.196, 10.776, 12.885]], "Se": [[5.646, 7.244, 10.472], [8.584, 7.43, 7.524], [5.114, 3.426, 9.327], [10.163, 10.051, 14.062], [2.118, 1.901, 4.332], [5.202, 0.291, 10.224], [10.625, 14.092, 8.166], [1.382, 5.174, 9.759], [8.155, 12.598, 11.682], [10.217, 13.876, 4.366], [6.428, 10.241, 4.811], [4.017, 4.845, 12.71], [12.266, 12.898, 11.686], [13.157, 7.487, 8.848], [14.094, 1.312, 1.659], [4.678, 10.865, 11.522], [0.318, 13.207, 4.805], [2.32, 9.983, 4.537], [7.004, 0.989, 6.652], [2.006, 1.815, 7.947], [6.167, 11.837, 8.212], [5.255, 13.733, 14.182], [12.911, 6.044, 5.759], [2.498, 6.134, 5.908], [2.273, 12.189, 8.122], [2.961, 10.546, 0.38], [1.676, 13.912, 11.022], [4.919, 7.178, 3.215], [6.541, 10.173, 0.585], [11.36, 1.77, 13.716], [14.029, 9.68, 0.158], [10.146, 4.618, 12.353], [0.541, 12.997, 0.057], [0.646, 4.489, 3.175], [7.405, 1.882, 13.328], [7.445, 6.996, 13.558], [5.649, 3.814, 1.569], [2.796, 8.707, 8.47], [13.81, 10.03, 6.838], [9.18, 4.487, 1.424], [0.246, 4.209, 13.151], [4.452, 13.146, 4.627], [2.78, 1.423, 13.8], [8.937, 2.585, 9.551], [11.943, 10.439, 3.09], [8.96, 7.839, 2.416], [12.611, 6.832, 1.693], [9.869, 10.57, 6.501], [13.025, 2.002, 10.12], [7.21, 4.587, 5.193], [7.645, 0.8, 2.854], [1.671, 8.11, 11.763], [10.03, 8.766, 10.74], [2.013, 6.948, 0.82]]}}, "run_times": ["melt and quench on a learned NEP in LAMMPS, and an anneal on PET-MAD-S 1.6, 6 runs (100 atoms): 681 to 696 s each on 4 vCPUs (Intel Xeon).", "r²SCAN+rVV10 relaxation in VASP, 6 runs (100 atoms): 671 to 1,450 s each on 16 vCPUs (AMD EPYC, Intel Xeon).", "r²SCAN response to a field in VASP, 4 runs (100 atoms): 2,290 to 5,908 s each on 16 vCPUs (AMD EPYC, Intel Xeon).", "r²SCAN+rVV10 force constants in VASP, 3 runs (100 atoms): 483 to 541 s each on 16 vCPUs (AMD EPYC, Intel Xeon).", "r²SCAN+rVV10 elastic constants in VASP, 6 runs (100 atoms): 684 to 1,117 s each on 16 vCPUs (AMD EPYC, Intel Xeon).", "HSE06 levels in VASP, 4 runs (100 atoms): 146 to 327 s each on 16 vCPUs (AMD EPYC, Intel Xeon).", "r²SCAN optical spectrum in VASP, 4 runs (100 atoms): 395 to 557 s each on 16 vCPUs (AMD EPYC, Intel Xeon)."]}